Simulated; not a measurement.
{"formula": "Y2ZrO5", "space_group": "Pnma", "property": "electric field gradients and quadrupole couplings", "method": {"name": "r²SCAN", "program": "dft", "known_error": "In our tests on 74 crystals, 83 quadrupole couplings of various elements lay typically 10% from the measured ones, and within 25% four times in five, though small ones can be far off."}, "notes": ["The gradients are for atoms at rest. Vzz is the tensor's principal value of largest size. A coupling is the size of eQVzz/h, for the isotope's tabulated quadrupole moment Q (Stone, IAEA, INDC(NDS)-0833, 2021). A site's number counts its element's sites in the structure's order.", "The remaining notes are on the crystal's structure and ground state.", "The gap in r²SCAN is typically 20 to 30% too narrow, by our tests."], "values": {"sites": {"Y": {"Vzz_1e21_V_per_m2": 6.2, "asymmetry": 0.68}, "Zr": {"Vzz_1e21_V_per_m2": -6.98, "asymmetry": 0.2, "isotope": "91Zr", "quadrupole_coupling_size_MHz": 29.7, "highest_NQR_line_MHz": 8.84}, "O1": {"Vzz_1e21_V_per_m2": -1.07, "asymmetry": 0.45, "Vzz_axis": "at 33° to its shortest bond (to Zr)", "isotope": "17O", "quadrupole_coupling_size_MHz": 0.665, "highest_NQR_line_MHz": 0.192}, "O2": {"Vzz_1e21_V_per_m2": -1.6, "asymmetry": 0.05, "Vzz_axis": "at 19° to its shortest bond (to Zr)", "isotope": "17O", "quadrupole_coupling_size_MHz": 0.991, "highest_NQR_line_MHz": 0.297}, "O3": {"Vzz_1e21_V_per_m2": 2.31, "asymmetry": 0.38, "Vzz_axis": "along b", "isotope": "17O", "quadrupole_coupling_size_MHz": 1.43, "highest_NQR_line_MHz": 0.418}, "O4": {"Vzz_1e21_V_per_m2": 1.88, "asymmetry": 0.38, "Vzz_axis": "at 86° to its shortest bond (to Zr)", "isotope": "17O", "quadrupole_coupling_size_MHz": 1.16, "highest_NQR_line_MHz": 0.34}}}, "structure": {"cell": {"a": 9.63, "b": 6.559, "c": 5.972}, "sites": [["Y", "8d", 0.1747, 0.0015, 0.0176], ["Zr", "4c", 0.0055, 0.25, 0.5611], ["O", "4c", 0.004, 0.25, 0.9421], ["O", "4c", 0.1843, 0.25, 0.3331], ["O", "4c", 0.2926, 0.25, 0.8117], ["O", "8d", 0.0949, 0.5283, 0.6538]], "relaxed_in": "r²SCAN", "starting_structure": "a calculated one from the Alexandria database"}, "ground_state": {"method": "r²SCAN", "program": "dft", "energy_above_hull_meV_per_atom": 30, "magnetic_order": "none"}, "notes_on_the_results": {"notes": ["By Löwdin's projections, O2's p orbital along the axis of Vzz holds 1.69 electrons, and the two across it 1.67 each on average; O3's p orbital along the axis of Vzz holds 1.65 electrons, and the two across it 1.68 each on average; O4's p orbital along the axis of Vzz holds 1.65 electrons, and the two across it 1.67 each on average. These counts move charge from anions to cations, so they compare only between sites with like neighbours, and to about 0.03 electron. In our tests an imbalance of under 0.2 electron followed the gradient poorly."]}, "run_times": {"this_property": ["r²SCAN single point with electric field gradients (32 atoms, 96 k-points): 12 s on 16 vCPUs (AMD EPYC).", "r²SCAN single point (32 atoms, 96 k-points): 14 s on 16 vCPUs (AMD EPYC).", "Together these used 6.9 vCPU-minutes."]}}